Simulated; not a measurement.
{"formula": "LuPO4", "space_group": "I4_1/amd", "property": "the bulk modulus, at the volume where the RPA's energy is least", "method": {"name": "the RPA on the bulk modulus, starting from the crystal as relaxed in r²SCAN", "program": "VASP 6.6.1; our DFT code", "in_general": "Exact exchange plus correlation in the random-phase approximation (RPA), on r²SCAN's orbitals (usually PBEsol's with Na), at five volumes, without vibrations. The ground state's method gives the curve's shape. Against measurements listed by Goldzak et al. (2022) and Levämäki et al. (2014), it missed on average by 2% for seven simple insulators, 4% for ten nonmagnetic transition metals and 7% for five soft metals. r²SCAN missed by 3, 8 and 6%. VASP gives the exchange and correlation energies, or our DFT code for a soft metal, and the other repeats them only in a separate check. Our own scripts choose the cells, combine and extrapolate the runs, and fit the curve.", "caveats": ["The error is judged from the energies' scatter and their changes with the settings, and from the error of the volume, on which a modulus depends steeply. It leaves out the RPA's own error."]}, "notes": ["VASP calculated the energy by the RPA, with exact exchange, on r²SCAN's orbitals, at 9.38, 10.37, 11.46, 12.66 and 14.00 Å³ per atom. The cell's shape changes as it does under a slight pressure in r²SCAN. At each volume, r²SCAN relaxed the atoms.", "The error is judged from the energies' scatter and their changes with the settings, and from the error of the volume, on which a modulus depends steeply. It leaves out the RPA's own error. The calculations went as far as 27 k-points, with reduced cutoffs on the finest mesh."], "caution": "Some of these results are doubtful; see the notes after them.", "values": {"bulk_modulus_by_the_RPA_in_GPa": null}, "structure": {"origin_choice": 2, "cell": {"a": 6.796, "c": 5.955}, "sites": [["Lu", "4a", 0, 0.75, 0.125], ["P", "4b", 0, 0.25, 0.375], ["O", "16h", 0, 0.0733, 0.213]], "relaxed_in": "r²SCAN", "starting_structure": "a measured one from the Crystallography Open Database"}, "notes_on_the_results": {"notes": ["Bulk modulus by the RPA: 160 ± 27 GPa, at zero pressure and without vibrations. That is at 11.59 Å³ per atom, where its energy is least.", "This result is too unsure to count as a result, since its error is over 15% of the modulus.", "From the same cells r²SCAN gives 158 GPa, at its own 11.46 Å³ per atom, and 147 at the RPA's volume. The two methods' own moduli differ by no more than the error, so this doesn't settle which is the larger.", "Both methods' values here are for a cell whose shape is free, which is Reuss's bound. This crystal yields unevenly, so in r²SCAN Hill's mean, which a ground state's stiffness gives, is about 3% higher. That difference comes from the definition, and not from the method.", "At those volumes the RPA's energy lies 338, 82, 0, 39 and 156 meV per atom above the lowest of them, and r²SCAN's figures are 290, 64, 0, 49 and 170.", "r²SCAN's curve is scaled and tilted to fit the RPA's energies, which scatter about it by 0.6 meV per atom. The symmetry is kept, so nothing here tests whether the crystal is stable.", "VASP has no atomic dataset made for the empty states of Lu. In our tests with such datasets two programs differed more than usual, and the error allows for that."], "on_the_method": {"caveats": ["VASP has no atomic dataset made for the empty states of Lu. In our tests with such datasets two programs differed more than usual, and the error allows for that."]}}, "run_times": {"this_calculation": ["Our DFT code, r²SCAN relaxation in a fixed cell, 5 runs (12 atoms, 256 k-points): from 10 s (2 steps) to 22 s (3 steps) on 16 vCPUs, summing to 69 s.", "Our DFT code, r²SCAN relaxation in a fixed cell, 2 runs (12 atoms, 256 k-points, 4 steps): 10 to 16 s each on 4 vCPUs (AMD EPYC)."]}}